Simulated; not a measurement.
{"formula": "CrAl10", "space_group": "Fd-3m", "property": "magnetocrystalline anisotropy and orbital moments", "method": {"name": "r²SCAN with spin–orbit coupling, by second variation with a local stand-in for r²SCAN's exchange–correlation kernel in the spins' response", "program": "dft", "known_error": "We haven't tested its orbital moments against measurements."}, "notes": ["Orbital moments are means over a site's atoms, within atomic spheres, in second variation, and positive where parallel to the atom's spin.", "The finest k-mesh has 64 points, with 379 empty bands and a smearing of 0.1 eV.", "The remaining notes are on the crystal's structure and ground state.", "r²SCAN puts the magnetic metals Cr, Fe and Co too low in energy beside many of their compounds, so one that has been made can seem unstable, most of all where that element is among its competing phases.", "r²SCAN can give a metal moments that are too large, or that the real one lacks, and can choose the wrong order."], "values": {"anisotropy_constant_MJ_per_m3": null, "spin_magnetisation_T": 0.08, "orbital_moments_μB": {"spins along a": {"Cr": -0.007}}}, "structure": {"origin_choice": 2, "cell": {"a": 14.267}, "sites": [["Cr", "16c", 0, 0, 0], ["Al", "16d", 0.5, 0.5, 0.5], ["Al", "48f", 0.263, 0.125, 0.125], ["Al", "96g", 0.0594, 0.0594, 0.8239]], "relaxed_in": "r²SCAN", "starting_structure": "a guess, made by putting other elements into another crystal's structure, and relaxing or resizing it with learned potentials"}, "ground_state": {"method": "r²SCAN", "program": "dft", "energy_above_hull_meV_per_atom": 51, "magnetic_order": "ferromagnetic"}, "notes_on_the_results": {"notes": ["Spin–orbit coupling is added to the collinear state by second variation. In r²SCAN the spin moments within atomic spheres are Cr 1.43 μB.", "The crystal and its order are cubic, so to second order in the coupling no direction is favoured. The fourth-order constant that is left isn't calculated. In a metal it is usually some hundredths of a MJ/m³, but can be much more where an atom has a large orbital moment."]}, "run_times": {"this_property": ["r²SCAN single point with force-theorem magnetic anisotropy (44 atoms, 4×4×4 k-mesh, spin-polarised): 1.8 min on 16 vCPUs (AMD EPYC)."]}}